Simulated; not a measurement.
{"property": "binding energies and charge levels of a defect pair", "host": "bixbyite In₂O₃", "formula": "In2O3", "space_group": "Ia-3", "defect": "Mg on a site of In next to W on a site of In", "symbol": "Mg_In–W_In", "method": "The defects' values and the gaps are calculated by DFT, and not measured. The main ones are the hybrid HSE06's, with PBE0's and r²SCAN's beside them where those were obtained. The program is the DFT code (and for some runs version 0.2.0), a plane-wave PAW code, at 420 eV, with one mean-value k-point in each supercell. In every functional the cell is held at r²SCAN's lattice, and the host's sites and the distances between them are r²SCAN's. At each charge r²SCAN relaxed many starts in the small cell (sites, bonds made or broken, spins and random moves), and the best of those in the main cell. HSE06 then relaxed the best few at the charges that might be stable, with further starts where a carrier might settle on one atom. PBE0, whose gap is wider, relaxed HSE06's lowest states again. Charged cells have Kumagai and Oba's correction (Phys. Rev. B 89, 195205), by our own code, with the static permittivity. Band edges are the perfect crystal's in the same functional, a hybrid's from a coarse mesh plus r²SCAN's change to a fine one, and they aren't shifted to the measured gap. As a check of the size, r²SCAN's lowest structures were relaxed again in the large cell. There is no spin–orbit coupling, dispersion term or vibrational energy. Each run's spin is collinear and fixed. Open shells with no net spin were tried only on dangling bonds in a covalent crystal, or where some moments had turned over by themselves. Holes on separate anions were mostly tried only with parallel spins, so their net spin is undecided.", "known_error": "Against 60 measured levels of pairs, most of them in Si and none a deep one in an oxide, this method's HSE06 missed by 0.09 eV on average and by at most 0.42, so close levels or spins may be in the wrong order, and 14 of the 60 came out metastable or at or beyond a band's edge. Against 18 measured binding energies HSE06 missed by 0.21 eV on average and by at most 0.74, nearly always binding too strongly. Other functionals' values weren't checked against measurements. Levels in wide-gap oxides and nitrides are probably less sure, since they move with the share of exact exchange. The large cell moved about 95% of r²SCAN's levels and bindings by 0.09 eV or less, though it tends to move a layered host's further. Searching 61 defects again, with three times the random moves, found a lower state in HSE06 for 5 of them, by 0.2 to 0.5 eV, and at 7 of 183 stable charges.", "definitions": "The two parts are nearest neighbours of their kinds of site, and an interstitial lies beside its partner or on an atom beside it. A binding energy is the separate parts' energy less the pair's, so it's positive where they attract. At a fixed charge the parts share it in the cheapest way that their counted states allow, which may leave a hole (h⁺) or an electron (e⁻) to the crystal. At a given Fermi level each has its own stable charge, and electrons come and go at that level. A neutral defect is the lowest of its neutral state and its charged ones with their carriers given to the crystal, at the band's edge or self-trapped. Each charge has the lowest sites, shape and spin that were found for it, so a level may join states on unlike sites. Levels are thermodynamic. Stable charges, structures and unlabelled values are HSE06's. A level at or just beyond an edge is of a localised state, and may lie inside the real gap, above all where HSE06's is too narrow. Another functional's values are for the same charges, from its own valence band, and may lie outside its own gap. They're left out where no such state was obtained in it, or its lowest isn't counted. A state isn't counted if a carrier has over 30% of its weight spread on the far half of the atoms, so shallow, hydrogen-like levels are missing, and such a donor or acceptor shows as charged across the gap. Nor is one in which the host breaks down at an extreme charge, by joining its anions with more holes than the parts bring or by further atoms leaving their sites, though most that have a milder charge's shape do count, as do most pairs with v_O at +2. Such states weren't searched in full. A state's energy is its cell's less the perfect cell's, with its electrons exchanged at the valence band's top and no reservoir for its atoms. Its nearest atoms are in Å from its middle. An atom's moment is the spin in its share of the cell, which can be a neighbour's dangling bond's. A small v is a vacancy.", "notes_with_values_in_HSE06_unless_they_name_another_method": ["Some of these results are doubtful; see the notes after them."], "band_gap_eV": {"HSE06": 2.6, "PBE0": 3.3, "r2SCAN": 1.66}, "binding_energies": {"at_fixed_charge": [{"reaction": "Mg_In(-1) + W_In(+3) → Mg_In–W_In(+2)", "binding_eV": {"HSE06": 1.27, "PBE0": 1.27, "r2SCAN": 1.27, "r2SCAN_in_the_large_cell": 1.24}}], "by_fermi_level_in_HSE06": [{"fermi_level": "the host's own trapped hole's", "reaction": "Mg_In(+1) + W_In(+3) + 2 e⁻ → Mg_In–W_In(+2)", "doubt": "Undecided, since in HSE06 it would move by -1.6 eV with the rearranged states that aren't counted.", "binding_eV": {"HSE06": 0.38}}, {"fermi_level": "mid-gap", "reaction": "Mg_In(-1) + W_In(+3) → Mg_In–W_In(+2)", "binding_eV": {"HSE06": 1.27}}, {"fermi_level": "the conduction band's bottom", "reaction": "Mg_In(-1) + W_In(+3) → Mg_In–W_In(+2)", "binding_eV": {"HSE06": 1.27}}], "between_neutral_defects_in_HSE06": {"binding_eV": {"HSE06": 3.11}, "with_their_carriers_in_the_crystal": ["Mg_In–W_In(+2)", "W_In(+3)"]}}, "stable_charges_in_HSE06": [2], "charge_transition_levels": [], "parts_alone": {"Mg_In": {"stable_charges_in_HSE06": [1, 0, -1], "charge_transition_levels": [{"transition": "(+1/0)", "above_valence_band_eV": {"HSE06": 0.36, "PBE0": 0.74, "r2SCAN": -0.05, "r2SCAN_in_the_large_cell": -0.04}, "below_conduction_band_in_HSE06_eV": 2.25}, {"transition": "(0/-1)", "above_valence_band_eV": {"HSE06": 0.76, "PBE0": 1.14, "r2SCAN": 0.22, "r2SCAN_in_the_large_cell": 0.22}, "below_conduction_band_in_HSE06_eV": 1.84}]}, "W_In": {"stable_charges_in_HSE06": [3], "charge_transition_levels": [], "levels_at_or_just_beyond_an_edge_in_HSE06": [{"transition": "(+3/+2)", "above_valence_band_eV": {"HSE06": 2.62, "PBE0": 3.0, "r2SCAN": 1.94}, "below_conduction_band_in_HSE06_eV": -0.01, "below_conduction_band_in_PBE0_eV": 0.31}]}}, "states": [{"method": "HSE06", "charge": 2, "stable_for_fermi_levels_eV": [0.0, 2.6], "net_spin_μB": 0, "structure": "One Mg lies on a 6-fold site of In, with 6 O at 2.04 to 2.53 Å. One W lies on a 6-fold site of In, with 6 O at 1.83 to 2.12 Å. Those two atoms are 3.46 Å apart.", "energy_eV": {"HSE06": -1114.471}, "of_which_Kumagai_Oba_correction_eV": 0.432, "nearest_atoms": ["Mg -1.15 -0.02 1.29", "W 1.15 0.02 -1.29", "O 0.64 1.21 0.00", "O 2.56 -0.78 -0.37", "O 2.52 0.84 -2.31", "O 0.56 -1.11 -2.71", "O 0.01 -1.28 -0.24", "O -2.46 -1.31 2.18", "O -1.98 1.43 2.55", "O 0.28 -0.91 2.57", "O -2.30 0.98 -0.17", "O -0.02 1.37 -2.43"], "next_state_found": {"method": "HSE06", "higher_by_eV": {"HSE06": 0.03}, "net_spin_μB": 0, "structure": "One Mg lies on a 6-fold site of In, with 6 O at 2.01 to 2.49 Å. One W lies on a 6-fold site of In, with 6 O at 1.82 to 2.15 Å. Those two atoms are 3.49 Å apart."}}], "search": {"charges_tried": [0, 1, 2, 3, 4], "r2SCAN_relaxations_in_the_small_cell": 296, "r2SCAN_relaxations_in_the_main_cell": 14, "HSE06_relaxations": 5}, "host_crystal": {"lattice": "relaxed in r²SCAN", "primitive_cell_Å": ["5.0785 5.0785 5.0785", "5.0785 -5.0785 -5.0785", "-5.0785 5.0785 -5.0785"], "atoms_Å": ["In 0.0000 0.0000 0.0000", "In 0.0000 5.0785 0.0000", "In 0.0000 0.0000 -5.0785", "In 5.0785 0.0000 0.0000", "In -2.1945 5.0785 -2.5393", "In 7.2731 0.0000 -2.5393", "In 2.1945 0.0000 -2.5393", "In 2.8840 5.0785 -2.5393", "In 2.5393 2.8840 0.0000", "In 2.5393 2.1945 -5.0785", "In 7.6178 2.1945 0.0000", "In -2.5393 2.8840 -5.0785", "In 0.0000 2.5393 -7.2731", "In 5.0785 2.5393 2.1945", "In 5.0785 2.5393 -2.8840", "In 0.0000 2.5393 -2.1945", "O 0.9685 1.4232 -3.7361", "O 4.1100 3.6553 -1.3424", "O -0.9685 3.6553 -3.7361", "O 6.0471 1.4232 -1.3424", "O 0.9685 8.7339 -1.3424", "O 4.1100 -3.6553 -3.7361", "O -0.9685 6.5017 -1.3424", "O 6.0471 -1.4232 -3.7361", "O 1.3424 6.0471 -3.6553", "O 3.7361 -0.9685 -1.4232", "O 1.3424 4.1100 -1.4232", "O 3.7361 0.9685 -3.6553", "O 3.7361 6.0471 3.6553", "O 1.3424 -0.9685 -8.7339", "O 3.7361 4.1100 1.4232", "O 1.3424 0.9685 -6.5017", "O 1.4232 6.4210 0.9685", "O 3.6553 -1.3424 -6.0471", "O 3.6553 6.4210 -0.9685", "O 1.4232 -1.3424 -4.1100", "O 3.6553 3.7361 -4.1100", "O 1.4232 1.3424 -0.9685", "O 1.4232 3.7361 -6.0471", "O 3.6553 1.3424 0.9685"], "static_permittivity_in_r2SCAN_xx_yy_zz": [10.5, 10.5, 10.5], "supercells": {"small": {"atoms": 80, "nearest_image_Å": 10.2}, "main": {"atoms": 160, "nearest_image_Å": 14.4, "matrix": [[-1, 1, 0], [-1, -1, -2], [-1, -2, -1]], "k_point": [-0.02, 0.52, -0.25]}, "large": {"atoms": 320, "nearest_image_Å": 17.6}}}, "notes_on_the_results": {"notes_with_values_in_HSE06_unless_they_name_another_method": ["Mg_In(+1) has a state in which atoms of the host have joined or left their sites to take the further holes, which isn't counted. It would lie under the less positive charges for a Fermi level below 1.19 eV. The state that is given lies 1.26 eV above it.", "Mg_In(+2) has a state in which atoms of the host have joined or left their sites to take the further holes, which isn't counted. It would lie under the less positive charges for a Fermi level below 0.95 eV.", "In HSE06 the host traps a hole by itself, 0.11 eV from the band's edge, so a further one that a defect holds no more than 0.05 eV deeper isn't counted."]}, "run_times": ["search of many r²SCAN relaxations, four at a time, in the small cell, 8 runs (80 atoms): 891 to 3,166 s each on 16 vCPUs (AMD EPYC).", "r²SCAN relaxation, in the main cell, 15 runs: 64 to 335 s each on 8 vCPUs (AMD EPYC).", "HSE06 band edges, in the primitive cell (40 atoms): 15 s on 32 vCPUs (AMD EPYC).", "r²SCAN band edges, in the primitive cell, 2 runs (40 atoms): 7 to 12 s each on 32 vCPUs (AMD EPYC).", "HSE06 relaxation, in the main cell, 6 runs: 6 to 28 s each on one H100.", "r²SCAN relaxation, in the large cell: 54 s on 32 vCPUs (AMD EPYC).", "r²SCAN relaxation, in the large cell, 2 runs: 7 to 11 s each on one H100.", "PBE0 relaxation, in the main cell, 3 runs: 6 to 12 s each on one H100.", "PBE0 band edges, in the primitive cell (40 atoms): 12 s on 32 vCPUs (AMD EPYC)."]}